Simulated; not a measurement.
{"material": "MoRh₃ on AlN(000-1)", "family": "contacts to nitride semiconductors", "design": {"semiconductor": "AlN", "face": "(000-1)", "contact": "MoRh3"}, "name": "MoRh₃ on AlN(000-1)", "semiconductor": "AlN", "semiconductor_face": "(000-1)", "contact": "MoRh3", "contact_structure": "relaxed from COD 1523677", "contact_space_group": "P6_3/mmc", "spin": "none, so any magnetic order is left out", "terminating_element": null, "segregated_element": null, "method": "Periodic cells of alternating semiconductor and contact, each with two interfaces and its own orientation of the contact, which takes the strain. The learned potential PET-MAD chose each cell's endings and arrangement. Our DFT code then relaxed all but the semiconductor's middle in r²SCAN (PAW, 480 eV). A barrier joins r²SCAN's Fermi level to the bulk's HSE06 band edges through the electrostatic potential in that middle, with spin–orbit coupling in the valence edge. It is the named face's, and the interface energy is the mean of that face's and the opposite one's. The interface energy is against the bulk semiconductor and the strained contact, whose strain energy is the learned potential's, at the chemical potentials given, which are in the middle of any range that is left free, and against the pure element for any added atoms. That with no reservoir has each cell at the potentials that favour it least, of those that the two crystals allow. A relaxation has settled once its forces are under 0.12 eV/Å and the next step promises under 0.03 eV, or once they are under 0.35 eV/Å and two steps have gained under 0.03 eV.", "check_against_measurements": {"summary": "This method failed its comparison with measurements on such contacts. Against published electron barriers of 13 contacts on GaN and AlN, it was 1.16 eV off (root mean square), though studies of n-type and p-type layers differ by more than that among themselves. Within one study, the difference between two contacts was 1.00 eV off, which is worse than the 0.42 eV of predicting none. AlGaN₂, BN, most compounds and interface energies are unchecked. That comparison came before the search was made to favour stoichiometric faces, and a rerun of most of its cases was still worse than predicting none. The calculated gaps of GaN and AlN are 3.15 and 5.61 eV, against a measured 3.43 (Liu et al., MRS Proceedings) and 6.02 (Physical Review B 82, 075208, 2010). So these values are this method's, and aren't known to be a real contact's.", "properties": {}}, "notes": ["with one cell, the barrier is that of the arrangement found, and another search could give a different one", "on this polar face the barrier is rough, as the potential's slope in the semiconductor's middle is followed in a straight line to the face", "every interface is clean and at 0 K; the search lets the outer 3 to 4 Å of each crystal mix, which for a reactive metal can take up most or all of the contact, as that may be only 11 Å thick", "the search is short and can miss the lowest arrangement, and the barriers have no image lowering or band bending", "the k-mesh is shifted to leave out the zone's centre, so states at a band's very edge aren't sampled; a negative barrier means that the Fermi level lies in the band, and its size is rough", "VASP supplied the band edges' small steps from the k-mesh to the true extrema, and the spin–orbit shift", "in choosing the cells, any more or less N than a stoichiometric face has was priced at whichever end of the semiconductor's range of chemical potentials favours it least", "the search could add or remove outer atoms, so the element that meets the contact needn't be the one that usually ends this face"], "electron_barrier_eV": 2.34, "hole_barrier_eV": 3.27, "hse06_band_gap_eV": 5.61, "interface_energy_J_per_m2": 2.38, "interface_energy_with_no_reservoir_J_per_m2": 2.38, "values_are": "means over the cells", "cells_without_a_result": 0, "barrier_standard_error_eV": 0.27, "barrier_standard_error_is": "from the 0.27 eV by which such a contact's cells usually scatter", "chemical_potentials_against_the_elements_eV": {"Al": -1.63, "N": -1.63, "Mo": -0.52, "Rh": -0.17}, "cells": [{"contact_face": "(0001)", "contact_strains_percent": [-1.5, -1.5], "area_angstrom2": 25.1, "formula": "Al27Mo6N27Rh18", "electron_barrier_eV": 2.34, "hole_barrier_eV": 3.27, "interface_energy_J_per_m2": 2.38, "rough_electron_barrier_at_the_opposite_face_eV": 3.23, "k_mesh": [6, 6, 1], "largest_force_eV_per_angstrom": 0.099, "relaxation_settled": true, "thickest_mixed_layer_angstrom": 0.0, "contact_atoms": 24, "contact_atoms_over_3.6_angstrom_from_the_semiconductors": 16, "structure_from_the_learned_potential": {"lattice_angstrom": [[4.659, 2.69, 0.0], [-4.659, 2.69, 0.0], [-1.549, 0.881, 35.893]], "species": ["Mo", "Rh", "Rh", "Rh", "Mo", "Rh", "Rh", "Rh", "Al", "Al", "Al", "N", "N", "N", "Al", "Al", "Al", "N", "N", "N", "Al", "Al", "Al", "N", "N", "N", "Al", "Al", "Al", "N", "N", "N", "Al", "Al", "Al", "N", "N", "N", "Al", "Al", "Al", "N", "N", "N", "Al", "Al", "Al", "N", "N", "N", "Al", "Al", "Al", "N", "N", "N", "Al", "Al", "Al", "N", "N", "N", "Mo", "Rh", "Rh", "Rh", "Rh", "Rh", "Rh", "Mo", "Rh", "Mo", "Rh", "Rh", "Mo", "Rh", "Rh", "Rh"], "cartesian_positions_angstrom": [[1.549, 0.911, -14.82], [3.894, 2.257, -14.891], [1.547, 3.585, -14.89], [-0.788, 2.262, -14.892], [-0.002, 3.597, -12.759], [2.347, 2.241, -12.685], [-2.353, 2.242, -12.687], [-0.002, 0.931, -12.685], [0.022, 0.032, -10.291], [1.57, 2.655, -10.29], [-1.59, 2.691, -10.293], [-0.0, 3.586, -9.744], [3.106, 3.586, -9.664], [-3.105, 3.586, -9.615], [-0.0, 3.587, -7.776], [-1.553, 0.897, -7.75], [1.553, 0.897, -7.729], [-0.005, 5.371, -7.178], [1.547, 2.698, -7.178], [-1.543, 2.69, -7.178], [-1.548, 2.69, -5.267], [-0.002, -0.004, -5.267], [1.551, 2.694, -5.267], [1.553, 0.896, -4.69], [-1.553, 0.896, -4.686], [-0.0, 3.586, -4.679], [1.553, 0.897, -2.781], [-1.553, 0.897, -2.781], [0.0, 3.586, -2.781], [-1.553, 2.69, -2.193], [0.0, 0.0, -2.193], [1.553, 2.69, -2.193], [-1.553, 2.69, -0.294], [0.0, 0.0, -0.294], [1.553, 2.69, -0.294], [1.553, 0.897, 0.294], [-1.553, 0.897, 0.294], [0.0, 3.586, 0.294], [1.553, 0.897, 2.193], [-1.553, 0.897, 2.193], [0.0, 3.586, 2.193], [-1.553, 2.69, 2.781], [0.0, 0.0, 2.781], [1.553, 2.69, 2.781], [-1.553, 2.69, 4.672], [0.001, -0.001, 4.672], [1.555, 2.69, 4.672], [1.551, 0.897, 5.281], [-1.551, 0.897, 5.281], [0.0, 3.584, 5.281], [1.548, 0.9, 7.165], [-0.0, 3.58, 7.165], [-1.548, 0.899, 7.165], [0.001, 5.367, 7.782], [-1.564, 2.695, 7.783], [1.564, 2.696, 7.783], [0.002, 5.319, 9.663], [1.605, 2.718, 9.663], [-1.603, 2.716, 9.665], [-0.003, 3.511, 10.255], [1.492, 0.935, 10.257], [-1.486, 0.927, 10.257], [0.008, 1.794, 11.914], [2.411, 3.172, 12.301], [-2.396, 3.183, 12.301], [-0.002, 4.394, 12.303], [0.821, 3.097, 14.407], [0.729, 0.43, 14.407], [-1.536, 1.843, 14.408], [-1.55, 4.481, 14.437], [-2.34, 3.132, 16.615], [0.003, 1.789, 16.608], [0.011, 4.467, 16.616], [2.339, 3.147, 16.617], [-1.552, 4.481, 18.792], [-3.885, 3.133, 18.814], [0.782, 3.13, 18.814], [-1.55, 1.796, 18.813]]}, "structure_relaxed_in_r2scan": {"lattice_angstrom": [[4.659, 2.69, 0.0], [-4.659, 2.69, 0.0], [-1.553, 0.886, 35.833]], "species": ["Mo", "Rh", "Rh", "Rh", "Mo", "Rh", "Rh", "Rh", "Al", "Al", "Al", "N", "N", "N", "Al", "Al", "Al", "N", "N", "N", "Al", "Al", "Al", "N", "N", "N", "Al", "Al", "Al", "N", "N", "N", "Al", "Al", "Al", "N", "N", "N", "Al", "Al", "Al", "N", "N", "N", "Al", "Al", "Al", "N", "N", "N", "Al", "Al", "Al", "N", "N", "N", "Al", "Al", "Al", "N", "N", "N", "Mo", "Rh", "Rh", "Rh", "Rh", "Rh", "Rh", "Mo", "Rh", "Mo", "Rh", "Rh", "Mo", "Rh", "Rh", "Rh"], "cartesian_positions_angstrom": [[1.553, 0.897, -14.802], [3.887, 2.246, -14.9], [1.543, 3.579, -14.9], [-0.782, 2.246, -14.903], [-0.003, 3.584, -12.736], [2.332, 2.23, -12.711], [-2.348, 2.237, -12.712], [0.001, 0.907, -12.709], [0.015, 0.046, -10.297], [1.585, 2.654, -10.295], [-1.599, 2.68, -10.298], [0.001, 3.587, -9.761], [3.106, 3.586, -9.644], [-3.105, 3.585, -9.608], [0.0, 3.585, -7.8], [-1.552, 0.897, -7.757], [1.552, 0.896, -7.74], [-0.003, 5.365, -7.17], [1.544, 2.699, -7.17], [-1.541, 2.694, -7.17], [-1.547, 2.691, -5.272], [-0.002, -0.006, -5.272], [1.549, 2.694, -5.272], [1.553, 0.896, -4.684], [-1.553, 0.897, -4.68], [0.0, 3.586, -4.672], [1.553, 0.897, -2.781], [-1.553, 0.897, -2.781], [0.0, 3.586, -2.781], [-1.553, 2.69, -2.193], [0.0, 0.0, -2.193], [1.553, 2.69, -2.193], [-1.553, 2.69, -0.294], [0.0, 0.0, -0.294], [1.553, 2.69, -0.294], [1.553, 0.897, 0.294], [-1.553, 0.897, 0.294], [0.0, 3.586, 0.294], [1.553, 0.897, 2.193], [-1.553, 0.897, 2.193], [0.0, 3.586, 2.193], [-1.553, 2.69, 2.781], [0.0, 0.0, 2.781], [1.553, 2.69, 2.781], [-1.552, 2.69, 4.677], [-0.001, -0.0, 4.677], [1.553, 2.688, 4.677], [1.552, 0.895, 5.273], [-1.554, 0.897, 5.273], [0.001, 3.585, 5.273], [1.554, 0.898, 7.167], [-0.003, 3.585, 7.168], [-1.552, 0.894, 7.168], [0.003, 5.376, 7.761], [-1.558, 2.686, 7.762], [1.553, 2.693, 7.763], [-0.0, 5.334, 9.657], [1.589, 2.71, 9.66], [-1.592, 2.709, 9.659], [-0.004, 3.535, 10.222], [1.51, 0.922, 10.229], [-1.508, 0.916, 10.227], [-0.003, 1.779, 12.002], [2.397, 3.164, 12.267], [-2.393, 3.178, 12.267], [-0.008, 4.396, 12.259], [0.807, 3.096, 14.349], [0.727, 0.43, 14.346], [-1.54, 1.83, 14.346], [-1.554, 4.478, 14.38], [-2.348, 3.132, 16.561], [-0.005, 1.785, 16.559], [-0.002, 4.461, 16.56], [2.33, 3.141, 16.564], [-1.558, 4.474, 18.752], [-3.89, 3.124, 18.747], [0.775, 3.126, 18.748], [-1.558, 1.786, 18.747]]}}], "run_times": ["structure search with the learned potential PET-MAD (78 atoms): 783 s on 16 vCPUs (Intel Xeon).", "r²SCAN relaxation in our DFT code (78 atoms): 211 s on 16 vCPUs (AMD EPYC).", "r²SCAN single point in our DFT code (78 atoms): 197 s on 16 vCPUs (AMD EPYC)."]}